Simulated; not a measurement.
{"formula": "AgCuPu2O8", "space_group": "P-1", "property": "relaxed structure and formation energy", "method": {"name": "r²SCAN+U (U = 1 eV on Pu)", "program": "dft", "known_error": "On 18 oxides and halides of Np and Pu in our tests, each left out of the fit of its elements' energies, it missed measured formation enthalpies by 0.04 eV per atom on average, but, partly against estimated enthalpies, it put some halides 0.05 to 0.27 too low."}, "notes": ["A learned potential took the relaxation's first steps, and DFT finished it. No distortion of lower symmetry was looked for, except any that an order of spins or orbitals brings, so the crystal may be unstable against one.", "The values with spin–orbit coupling rest on a further run, with no atom moved and the spins started along c. All the others leave it out.", "The hull is built from a list of measured and predicted phases of these elements, in the same method. Most of those were relaxed by a learned potential and then loosely by DFT, which in a few left the potential's cell as it was.", "The energies of the metals with a U, and of O₂, F₂ and Cl₂, each have a shift that is fitted to measured formation enthalpies.", "The density takes Pu's mass number as 244.", "A label such as O1 counts that element's sites, in the structure's order.", "The formation energy is relative to fcc Ag, fcc Cu, Pu's fitted energy and O₂'s fitted energy.", "Our list of phases has no other structure of this formula, so none was compared.", "r²SCAN binds monovalent Cu in oxides too weakly against divalent Cu and the metal, by about 0.1 eV for each Cu atom in our test against measurement. So it makes Cu₂O unstable against CuO and Cu, though the real one is stable.", "The moments on plutonium are the spins alone, without the orbital moment, which opposes the spin and is usually as large or larger. The real moments on plutonium, and their order, may be quite different, or they may vanish.", "Plutonium has no stable isotope, so this crystal is radioactive.", "Its gap is called direct or indirect in the zone of the magnetic cell, which is twice as large as the crystal's primitive cell and folds its bands.", "The formation energy isn't corrected for spin–orbit coupling.", "r²SCAN+U can choose the wrong magnetic order, or give one to a crystal that really has none."], "caution": "Some of these results are doubtful; see the notes after them.", "structure": {"cell": {"a": 4.66, "b": 4.706, "c": 7.112, "alpha": 86.08, "beta": 86.29, "gamma": 88.01}, "sites": [["Ag", "1a", 0, 0, 0], ["Cu", "1b", 0, 0, 0.5], ["Pu", "2i", 0.4956, 0.494, 0.2553], ["O", "2i", 0.2, 0.2271, 0.2867], ["O", "2i", 0.2097, 0.243, 0.7629], ["O", "2i", 0.3111, 0.7231, 0.4971], ["O", "2i", 0.3342, 0.713, 0.9976]], "relaxed_in": "r²SCAN+U (U = 1 eV on Pu)", "before_relaxation": {"source": "a calculated one from the Alexandria database", "space_group": "Cmmm", "cell": {"a": 6.662, "b": 6.877, "c": 7}, "sites": [["Ag", "2a", 0, 0, 0], ["Cu", "2d", 0, 0, 0.5], ["Pu", "4l", 0, 0.5, 0.2543], ["O", "4g", 0.3155, 0, 0], ["O", "4h", 0.2986, 0, 0.5], ["O", "8n", 0, 0.226, 0.264]]}}, "values": {"formation_energy_eV_per_atom": -1.845, "energy_above_hull_meV_per_atom": 157, "band_gap_eV": 0.25, "gap_is_direct": false, "least_direct_gap_eV": 0.51, "density_g_per_cm3": 8.43, "volume_Å3_per_atom": 12.93, "magnetic_order": "antiferromagnetic", "kind_of_order_is_decided_in_this_method": true, "net_moment_μB_per_formula_unit": 0.0, "band_gap_with_spin_orbit_eV": 0.25, "dimensions_of_bonding": 3, "is_polar": false, "nearest_neighbours_Å": {"Pu–O": 1.87, "Cu–O": 1.92, "Ag–O": 2.03}, "neighbours": {"Ag": "6 O (2 at 2.03, 2 at 2.17 and 2 at 2.60 Å) [AgO₆ octahedron, uneven bonds, angles 78 to 102°]", "Cu": "6 O (2 at 1.92, 2 at 1.99 and 2 at 2.52 Å) [CuO₆ octahedron, uneven bonds, angles 83 to 97°]", "Pu": "6 O (2 at 1.87 to 1.89 and 4 at 2.19 to 2.20 Å, the nearest two 177° apart) [PuO₆ octahedron, uneven bonds, angles 69 to 108°]", "O1": "1 Pu at 1.89 Å, 1 Cu at 1.99 Å and 1 Ag at 2.60 Å", "O2": "1 Pu at 1.87 Å, 1 Ag at 2.17 Å and 1 Cu at 2.52 Å", "O3": "1 Cu at 1.92 Å and 2 Pu at 2.20 Å", "O4": "1 Ag at 2.03 Å and 2 Pu at 2.19 and 2.20 Å"}, "shortest_distances_of_other_pairs_Å": {"Pu–Pu": 3.49, "Ag–Cu": 3.56, "Cu–Pu": 3.61, "Ag–Pu": 3.71}, "lowest_mixture_of_other_formulas": [{"formula": "PuO2", "space_group": "Fm-3m", "share_of_atoms": 0.5, "formation_energy_eV_per_atom": -3.613, "structure_is_from": "the Materials Project"}, {"formula": "AgCuO2", "space_group": "P6_3/mmc", "share_of_atoms": 0.333, "formation_energy_eV_per_atom": -0.585}, {"formula": "O2", "share_of_atoms": 0.167}], "energy_above_that_mixture_meV_per_atom": 157}, "notes_on_the_results": {"notes": ["The crystal's relaxation began in space group Cmmm with 12 atoms in the primitive cell, and didn't keep that symmetry.", "Through its 6 O, Ag shares edges with 2 Cu, and corners with 8 Pu. Through its 6 O, Cu shares edges with 2 Ag, and corners with 8 Pu. Through its 6 O, Pu shares edges with 2 Pu, and corners with 4 Ag and 4 Cu.", "The AgCuO₂ in the mixture lies 28 meV per atom below a measured form, which is in space group C2/m (COD 1509290).", "Occupations of the f shells' natural orbitals, out of 1 for each spin, with U = 1 eV on Pu: Pu, majority 0.99, 0.96, 0.61, 0.38, 0.33, 0.26, 0.16 and minority 0.40, 0.23, 0.20, 0.16, 0.10, 0.06, 0.01. These 5f orbitals are found without spin–orbit coupling, which would mix them, so the real states are combinations of them.", "The electrons with a U may settle in several states, and this is the lowest that a search found in this cell. The orbitals with a U have less symmetry than the starting structure, and the atoms were free to follow. An order of f orbitals can distort a crystal far more here than it really does.", "Spin–orbit coupling changes the gap by at most a third, and on average narrows the direct gaps by under a third of the least one, so the bands are taken not to be inverted by it.", "The crystal has moments on Ag and Cu, which have no U, and in our tests on such compounds so narrow a gap in r²SCAN+U was typically a seventh of HSE06's."]}, "run_times": {"relaxation_and_ground_state": ["The learned potential PET-OMat, first guess at the structure, which DFT may not use (12 atoms): 6 s on 4 vCPUs (AMD EPYC).", "r²SCAN+U single point, 16 runs: from 36 s (12 atoms, 192 k-points, light settings) to 3.2 min (12 atoms, 64 k-points, spin-polarised) on 4 vCPUs (Intel Xeon), summing to 22 min.", "r²SCAN+U single point, 32 runs (spin-polarised): from 28 s (12 atoms, 168 k-points, light settings) to 7.4 min (24 atoms, 128 k-points, light settings) on 16 vCPUs (Intel Xeon), summing to 63 min.", "r²SCAN+U search for the lowest filling of the orbitals, 3 runs (spin-polarised, light settings): from 49 s (24 atoms, 8 k-points) to 2.0 min (12 atoms, 3×3×3 k-mesh) on 4 vCPUs (Intel Xeon), summing to 4.0 min.", "r²SCAN+U relaxation, 7 runs (spin-polarised): from 3.3 min (12 atoms, 256 k-points, 10 steps) to 20 min (24 atoms, 64 k-points, 18 steps) on 16 vCPUs (Intel Xeon), summing to 72 min.", "r²SCAN+U single point with band energies, 3 runs (24 atoms, spin-polarised): from 57 s (48 k-points, bands at 13 k-points) to 4.7 min (320 k-points, bands at 229 k-points) on 16 vCPUs (Intel Xeon), summing to 9.8 min.", "r²SCAN+U+SOC single point with band energies, 2 runs (24 atoms, 48 k-points): 15 min (bands at 13 k-points) and 49 min (with a search for the band edges over many further k-points) on 16 vCPUs (Intel Xeon).", "Together these used 58 vCPU-hours."]}}